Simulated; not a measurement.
{"material": "amorphous Si₈₉B₁₁ oxynitride with 10% N", "nominal_atomic_percent": {"B": 3.86, "N": 6.49, "O": 58.45, "Si": 31.2}, "how_its_cells_were_made": "The learned potential PET-MAD-S 1.6 cooled 6 melts of about 98 atoms (starting temperature 4200 to 4500 K) at 120 K/ps, with its pressure corrected to DFT's, to 45% of their starting temperature, and then to 300 K in a few ps. VASP, in r²SCAN+rVV10 without spin, then relaxed each glass's atoms and volume at 0 K. Springs kept the hot anions from pairing. So fast a quench leaves more disorder than a real glass has, and the composition may really crystallise or unmix.", "cell": "Number 1 of 6. One cell's values scatter about the glass's.", "atoms_in_the_cell": {"B": 4, "N": 6, "O": 57, "Si": 30}, "structure": {"method": "A learned potential's quench, last relaxed in r²SCAN+rVV10 by our DFT code.", "cubic_cell_side_angstrom": 11.193, "positions_angstrom": {"B": [[4.8, 9.26, 8.59], [1.16, 3.09, 8.3], [8.74, 9.19, 2.71], [4.11, 3.76, 4.93]], "N": [[1.51, 4.87, 2.4], [3.78, 4.89, 1.59], [4.97, 4.94, 4.8], [6.66, 1.38, 1.65], [7.81, 9.84, 1.83], [1.65, 3.0, 6.92]], "O": [[4.57, 10.52, 9.09], [10.38, 8.7, 6.74], [8.75, 4.4, 9.38], [6.45, 4.98, 2.43], [6.44, 9.37, 4.51], [0.04, 7.68, 4.46], [9.33, 7.98, 2.5], [3.14, 7.39, 1.26], [7.65, 2.4, 10.74], [7.28, 10.88, 10.95], [0.5, 1.38, 4.99], [9.01, 9.82, 3.91], [5.69, 3.73, 0.28], [1.41, 4.14, 9.13], [7.6, 8.26, 10.72], [0.69, 1.1, 0.89], [2.14, 0.15, 3.57], [5.46, 7.6, 2.72], [9.37, 0.9, 1.36], [2.66, 0.93, 10.36], [6.05, 2.84, 3.84], [7.72, 4.64, 4.77], [2.11, 6.7, 8.83], [3.24, 3.35, 3.95], [9.01, 1.83, 8.8], [10.21, 2.6, 6.63], [3.16, 11.03, 1.36], [9.12, 5.39, 6.94], [3.73, 8.61, 8.05], [1.44, 5.85, 11.12], [4.65, 7.66, 5.2], [8.73, 7.01, 4.88], [2.8, 0.67, 6.07], [3.93, 9.46, 3.45], [10.68, 3.04, 2.36], [10.76, 6.02, 9.06], [0.26, 3.99, 4.67], [8.21, 10.35, 6.25], [10.17, 2.88, 11.01], [8.64, 9.41, 8.58], [0.39, 2.04, 8.75], [10.35, 11.19, 7.52], [6.05, 8.67, 8.62], [5.34, 9.05, 0.59], [3.92, 6.15, 7.05], [3.79, 1.73, 8.23], [1.03, 9.97, 5.45], [1.73, 7.7, 6.49], [2.79, 2.41, 1.53], [4.2, 3.01, 6.05], [10.19, 5.63, 3.1], [7.27, 0.61, 4.2], [4.72, 0.7, 3.41], [5.49, 6.43, 0.42], [8.15, 6.86, 8.72], [6.62, 6.36, 6.38], [5.18, 1.44, 10.47]], "Si": [[1.1, 5.67, 9.54], [8.92, 2.92, 9.98], [5.15, 8.56, 3.98], [6.21, 2.22, 0.2], [5.4, 5.0, 1.18], [10.28, 1.56, 7.88], [7.57, 8.31, 9.1], [4.05, 0.8, 9.52], [6.35, 4.4, 3.93], [9.9, 7.08, 3.75], [7.71, 10.35, 4.73], [2.84, 3.76, 2.43], [2.3, 1.07, 0.73], [2.89, 7.31, 7.57], [5.06, 6.25, 5.89], [2.4, 5.89, 1.24], [0.5, 8.5, 5.79], [0.37, 2.8, 5.75], [4.78, 7.66, 1.23], [0.03, 4.4, 3.1], [6.94, 9.4, 0.41], [6.17, 1.36, 3.27], [10.55, 2.0, 1.12], [9.24, 5.69, 8.54], [8.06, 5.85, 5.8], [3.11, 2.09, 6.81], [3.53, 10.93, 2.92], [1.6, 0.21, 5.07], [9.4, 9.9, 7.25], [7.9, 0.27, 1.19]]}}, "density": {"method": "The volume that VASP's r²SCAN+rVV10 gave after the learned potential's quench.", "known_error": "It was 4% from the measured density (root mean square) in 45 oxide glasses and dense films.", "g_per_cm3": 2.23}, "thermal_conductivity": {"method": "Calculated by the harmonic theory of Allen and Feldman, in r²SCAN+rVV10 without spin, by our plane-wave PAW DFT code. That relaxed the cell's atoms again at its volume, to 0.003 eV/Å, and found its force constants by perturbation theory, at 500 eV and Γ. They were interpolated to 4×4×4 wavevectors, with the long-ranged forces of the Born charges. A mode's diffusivity sums its couplings to the others by the heat flux, and we gave that sum's delta function a Gaussian's standard deviation of 1.6 meV, which is four spacings of the lower half of the modes. The modes have Bose–Einstein statistics, and the structure is frozen at every temperature. Anharmonicity, the long free paths of sound waves, any electrons' heat and a film's interfaces are left out.", "known_error": "It usually reads low, and it failed its check on films. For about 55 bulk oxide glasses at room temperature, it gave a median 0.8 of the measured value, and 0.65 to 1.1 for eight in ten. About a quarter of those were measured as diffusivities, which we multiplied by our own heat capacities. For 19 oxide and nitride films the median was 0.8 too, but that range was 0.5 to 1.6, and it predicted the changes between one laboratory's films no better than assuming none. In–Zn and In–Ga–Zn oxides read 0.45 to 0.75, and no oxide of Hf or Zr could be checked. Other temperatures are nearly unchecked, and the cold values can be much lower still, as Si₃N₄'s was at 100 K.", "at_300_k_w_per_m_k": 1.0, "along_x_y_and_z_at_300_k_w_per_m_k": [1.01, 1.05, 0.949], "by_temperature_w_per_m_k": {"100 K": 0.49, "150 K": 0.69, "200 K": 0.829, "250 K": 0.928, "300 K": 1.0, "400 K": 1.1, "500 K": 1.17, "600 K": 1.21}}, "dielectric_response": {"method": "Perturbation theory in r²SCAN+rVV10 by our DFT code, on a shifted 2×2×2 mesh, with the ions' part from the harmonic modes at Γ. One soft mode can dominate that part in a cell.", "known_error": "These weren't themselves checked against measurements. In 356 oxide cells both constants were a median 2% above those of a method in VASP, whose static constant erred by about 25% against measured oxides. That one was 1.6 to 1.8 times too high for five of nine films with much La or Zr, and only 0.4 to 0.6 of the four highest measured constants, those of Nb₂O₅, SrTa₂O₆, LaLuO₃ and a bismuth borate.", "electronic_dielectric_constant": 2.25, "static_dielectric_constant": 4.0, "mean_born_charges_e": {"B": 2.21, "N": -1.91, "O": -1.66, "Si": 3.24}}, "run_times": ["r²SCAN+rVV10 relaxation, perturbation theory with a field and Allen–Feldman sums in our DFT code (97 atoms): 391 s on 16 vCPUs (AMD EPYC)."]}